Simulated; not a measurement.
{"formula": "Ca3Ni4Si4", "space_group": "Immm", "property": "electric field gradients and quadrupole couplings", "method": {"name": "r²SCAN", "program": "our DFT code", "known_error": "In our tests on 74 crystals, 83 quadrupole couplings of various elements lay typically 10% from the measured ones, and within 25% four times in five, though small ones can be far off."}, "notes": ["The gradients are for atoms at rest. Vzz is the tensor's principal value of largest size. A coupling is the size of eQVzz/h, for the isotope's tabulated quadrupole moment Q (Stone, IAEA, INDC(NDS)-0833, 2021). A site's number counts its element's sites in the structure's order."], "caution": "Some of these results are doubtful; see the notes after them.", "values": {"sites": {"Ca1": {"Vzz_1e21_V_per_m2": -1.04, "asymmetry": 0.9, "Vzz_axis": "along b", "isotope": "43Ca", "quadrupole_coupling_size_MHz": 1.03, "highest_NQR_line_MHz": 0.201}, "Ca2": {"Vzz_1e21_V_per_m2": -0.57, "asymmetry": 0.39, "Vzz_axis": "along b", "isotope": "43Ca", "quadrupole_coupling_size_MHz": 0.558, "highest_NQR_line_MHz": 0.118}, "Ni1": {"Vzz_1e21_V_per_m2": 1.04, "asymmetry": 0.91, "isotope": "61Ni", "quadrupole_coupling_size_MHz": 4.08, "highest_NQR_line_MHz": 2.31}, "Ni2": {"Vzz_1e21_V_per_m2": 2.77, "asymmetry": 0.16, "isotope": "61Ni", "quadrupole_coupling_size_MHz": 10.9, "highest_NQR_line_MHz": 5.45}, "Si1": {"Vzz_1e21_V_per_m2": -1.98, "asymmetry": 0.86}, "Si2": {"Vzz_1e21_V_per_m2": -0.85, "asymmetry": 0.26}}}, "structure": {"cell": {"a": 3.978, "b": 4.143, "c": 22.844}, "sites": [["Ca", "2a", 0, 0, 0], ["Ca", "4j", 0.5, 0, 0.148], ["Ni", "4i", 0, 0, 0.2479], ["Ni", "4j", 0.5, 0, 0.3989], ["Si", "4i", 0, 0, 0.4485], ["Si", "4j", 0.5, 0, 0.2983]], "relaxed_in": "r²SCAN", "starting_structure": "a calculated one from the Alexandria database"}, "ground_state": {"method": "r²SCAN", "program": "our DFT code", "energy_above_hull_meV_per_atom": 40, "magnetic_order": "none"}, "notes_on_the_results": {"notes": ["The gradient at Ni1 and Ni2 is less sure than the known error says. In our repeats of gradients over 0.3 × 10²¹ V/m² that passed our other checks, our DFT code's and VASP's sizes differed by over a quarter at 17 of 48 sites of Ni and 12 of 44 of Ir, against 4% of all others.", "At Ni1, Ni2, Si1 and Si2, a coarser mesh of k-points may change the gradient by up to a quarter, or by 0.04 × 10²¹ V/m² where it is small.", "Where the asymmetry is near 1, Vzz's sign and axis say little.", "The remaining notes are on the crystal's structure and ground state.", "Another structure of this formula, one from Alexandria in space group I-43m, lies 32 meV per atom below the crystal."]}, "run_times": {"this_property": ["Our DFT code, r²SCAN single point with electric field gradients, 2 runs (11 atoms): 10 s (560 k-points) and 14 s (1,024 k-points) on 16 vCPUs (AMD EPYC)."]}}